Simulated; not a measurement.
{"property": "adsorption energy beyond DFT", "adsorbate": "HF", "adsorbate_name": "hydrogen fluoride", "adsorbate_formula": "HF", "surface": "bare bixbyite In₂O₃(111)", "series": ["Adsorption of the hydrides of C, N, O and F on bare bixbyite In₂O₃(111), changing the element", "Adsorption of the hydrogen halides on bare bixbyite In₂O₃(111), changing the halogen", "Adsorption of fluorinating gases on bare bixbyite In₂O₃(111), changing the gas", "Adsorption of HF on bare oxides, changing the oxide", "Adsorption of HF on bixbyite In₂O₃(111), changing how the surface is ended"], "definition": "The energy of the slab with one adsorbate, less those of the relaxed clean slab and the free adsorbate, so that a negative one means binding. It has no zero-point, thermal or spin–orbit term.", "slab": "The slab was cut from the bulk crystal, with 3 trilayers, of which the lowest is held. Its back is bare and relaxed. Its cell has 72 O and 48 In, and one adsorbate on one side, which is 0.56 per nm².", "structures": "A value beyond DFT is from single points on r²SCAN+rVV10's lattice and structures, and not at its own minimum. The structure with the adsorbate is the lowest found in which it stays whole, from poses that learned potentials proposed. No atom of it is within bonding distance of the surface, and it has no ordinary hydrogen bond.", "methods": {"RPA": "Exact exchange and the RPA's correlation on PBEsol's orbitals, with PAW, cutoffs of 570 eV for the orbitals and 200 eV for the response, and the DFT code's own corrections for that cutoff and for the mesh. It takes the whole slab, without spin, in a cell 20 Å high, with the Γ point, and the free adsorbate in a box. rSE adds renormalised single excitations.", "the functionals": "Plane-wave PAW DFT, with a dipole correction and Gaussian smearing of 0.01 eV, extrapolated to none. r²SCAN+rVV10 relaxed the slabs at a cutoff of 570 eV with the Γ point. rev-vdW-DF2, RPBE-D3, HSE06-D3 and ωB97M-V are self-consistent single points on those structures, at 510 eV (570 for ωB97M-V). D3 is the dftd3 library's, with zero damping for RPBE and Becke–Johnson damping for HSE06. The free adsorbate is in a box, at Γ. The DFT code's cutoffs are the middle of a smooth edge, and its single points have its search for lower electronic states. The slab's runs have no spin, and that with the adsorbate was tested for a magnetic state."}, "known_errors": {"beyond DFT": "This sort of face and adsorbate is unchecked against measurements. Against 25 measured energies of small molecules on bare MgO, TiO₂ and ZnO, RPA+rSE erred by 0.15 eV (24%) on average, nearly all by binding too strongly, which met our marks; RPA erred by 0.09 eV (15%) on average, which met our marks; r²SCAN+rVV10 erred by 0.12 eV (20%) in the same cases. In 76 adsorptions on covalent faces, mostly weak ones (with a median of 0.4 eV), correcting a cluster to CCSD(T) moved RPA+rSE by 0.03 eV (6%) on average, and the RPA alone lay 0.09 eV (17%) from the result. In tests of convergence alone, a finer mesh or a higher response cutoff moved the RPA by 0.01 eV (1%) on average.", "the functionals": "Against 25 measured energies of small molecules on bare MgO, TiO₂ and ZnO, r²SCAN+rVV10 passed our check. It missed them by 0.12 eV on average (20% of their mean), always binding too strongly, and changes between like cases by 0.08 eV (23%). The other methods' errors in the energies were 9% in rev-vdW-DF2, 17% in RPBE-D3, 24% in HSE06-D3 and 19% in ωB97M-V. None of those adsorbates had F, so this case counts as unchecked. In 76 adsorptions of molecules on silicon and, less often, its oxide and nitride, mostly weak ones, the mean differences from our values corrected to CCSD(T) were 8% (0.05 eV) for r²SCAN+rVV10, 10% for rev-vdW-DF2, 12% for ωB97M-V, 15% for RPBE-D3 and 17% for HSE06-D3. In 70 random cases, two searches that were at least as thorough as this one differed by over 0.05 eV in five (by up to 1.2 eV, or about 50%), and in a sixth only one of them found a minimum with the molecule whole. So a lower structure is missed in a few per cent or more. In 25 cases, 1.3 to 2 times the area moved the energy by 0.02 eV on average (1%), and 0.19 at most. In 27 cases on nine crystalline faces, a slab half as thick again moved it by 0.01 eV on average (1%) and 0.08 at most, but on rutile TiO₂(110) the thickness moved it by up to 0.3 eV (12%)."}, "notes": ["In r²SCAN+rVV10 the search also met a lower product of a reaction, so the whole adsorbate is at best metastable."], "adsorption_energy_eV": {"RPA+rSE": -0.26, "RPA": -0.2, "r²SCAN+rVV10": -0.31, "rev-vdW-DF2": -0.22, "RPBE-D3": -0.18, "HSE06-D3": -0.23, "ωB97M-V": -0.28}, "agreement": "All the methods agree on the sign.", "parts_of_RPA+rSE_eV": {"without_correlation": 0.03, "RPA_correlation": -0.23, "single_excitations": -0.06}, "structure": {"about": "In Å, from the slab's nearest atom, with z along the outward normal.", "cell_ang": [[14.324, 0.0, 0.0], [-7.162, 12.405, 0.0], [0.0, 0.0, 25.0]], "adsorbate": ["F -0.37 -1.96 2.35", "H -0.38 -1.94 3.27"], "nearest_atoms_of_the_slab": ["O 0.00 0.00 0.00", "O -2.29 -2.70 0.00", "O 1.19 -3.33 0.01", "In -2.12 -0.62 0.08", "In 1.72 -1.19 0.08", "In -0.69 -4.22 0.08", "O -2.24 1.30 0.92", "O 3.44 -2.04 0.92", "O -2.30 -5.29 0.92", "In -0.47 2.22 0.30"]}, "run_times": ["the RPA on PBEsol's orbitals, in the DFT code, 2 runs (120 to 122 atoms): 85 to 98 s each on one H200.", "the RPA on PBEsol's orbitals, in the DFT code (2 atoms): 12 s on one H100."]}